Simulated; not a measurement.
{"formula": "InGaAl2O6", "space_group": "C2/c", "property": "dielectric response", "method": {"name": "r²SCAN perturbation theory, at 0 K", "program": "dft", "known_error": "In our tests against measurements, in r²SCAN, electronic permittivities of main-group and closed-shell compounds were typically 4% too high (65 crystals), and static ones under 20 were 4% off (85, mostly measured at room temperature)."}, "notes": ["The indices and the reflectance, at normal incidence, hold well below the gap and above the vibrations, and the polarisability is by Clausius and Mossotti's relation. A single permittivity is a mean over directions, and the single index and the reflectance follow from the mean electronic permittivity. The principal indices are listed lowest first, and the birefringence is their spread.", "Tensors have x along a and y in the plane of a and b, and a Born tensor is that of the atom at its site's listed position, with a row for each direction of the field. An element's sites are numbered in the structure's order.", "The listed frequencies are harmonic, at Γ and transverse, with each degenerate set given once. Stability away from Γ wasn't calculated.", "The remaining notes are on the crystal's structure and ground state.", "The gap of an oxide of Zn, Cd, In or tetravalent Sn in r²SCAN is often half the real one."], "structure": {"cell": {"a": 8.796, "b": 10.137, "c": 5.746, "beta": 115.26}, "sites": [["In", "4e", 0, 0.1039, 0.25], ["Ga", "4e", 0, 0.8022, 0.25], ["Al", "8f", 0.1332, 0.4234, 0.1808], ["O", "8f", 0.109, 0.252, 0.0839], ["O", "8f", 0.1161, 0.4431, 0.4733], ["O", "8f", 0.1305, 0.073, 0.6706]], "relaxed_in": "r²SCAN", "starting_structure": "a calculated one from the Alexandria database"}, "values": {"static_permittivity": 10.2, "electronic_permittivity": 3.36, "ionic_permittivity": 6.85, "refractive_index": 1.83, "principal_refractive_indices": [1.792, 1.815, 1.891], "birefringence": 0.099, "reflectance_below_the_gap": 0.086, "electronic_polarisability_Å3_per_formula_unit": 12.2, "static_permittivity_tensor": [[14.5, 0, 3.04], [0, 7.56, 0], [3.04, 0, 8.54]], "electronic_permittivity_tensor": [[3.25, 0, -0.11], [0, 3.29, 0], [-0.11, 0, 3.53]], "born_charges_e": [{"site": "In", "mean": 3.27, "tensor": [[2.94, 0, -0.39], [0, 3.32, 0], [-0.48, 0, 3.56]]}, {"site": "Ga", "mean": 2.63, "tensor": [[2.39, 0, -0.29], [0, 2.54, 0], [-0.24, 0, 2.97]]}, {"site": "Al", "mean": 2.82, "tensor": [[3.15, 0.15, 0.29], [-0.07, 2.68, 0.04], [0.25, 0.06, 2.62]]}, {"site": "O1", "mean": -1.89, "tensor": [[-1.51, -0.29, 0.14], [-0.3, -2.23, -0.33], [0.12, -0.25, -1.93]]}, {"site": "O2", "mean": -1.92, "tensor": [[-2.13, 0.12, -0.04], [0, -1.61, -0.35], [0.01, -0.35, -2.03]]}, {"site": "O3", "mean": -1.96, "tensor": [[-2.18, 0.04, -0.06], [0, -1.77, -0.04], [-0.03, 0, -1.93]]}], "infrared_active_frequencies_cm-1": [80, 145, 161, 208, 212, 245, 258, 310, 320, 347, 353, 374, 392, 415, 446, 488, 494, 505, 522, 569, 635, 642, 672, 759, 771, 832, 857], "permittivity_that_each_adds": [1.73, 0.12, 0.23, 0.2, 0.01, 0.56, 0.38, 0.44, 0.29, 0.06, 0.01, 0.64, 0.02, 0.14, 0.77, 0.06, 0.38, 0.16, 0.0, 0.02, 0.11, 0.19, 0.0, 0.07, 0.07, 0.16, 0.06], "other_optical_frequencies_cm-1": [55, 113, 126, 138, 191, 195, 257, 297, 308, 319, 333, 345, 353, 364, 402, 427, 458, 473, 475, 519, 546, 569, 588, 618, 660, 674, 754, 791, 849, 890], "highest_polar_longitudinal_frequency_cm-1": 915}, "ground_state": {"method": "r²SCAN", "program": "dft", "energy_above_hull_meV_per_atom": 104, "magnetic_order": "none"}, "notes_on_the_results": {"notes": ["Of the 6.85 that the ions add to the mean permittivity, 1.73 comes from the vibration at 80 cm⁻¹ (kinetic energy 54% In, 29% Ga and 16% O), 0.77 from that at 446 cm⁻¹ (61% O and 32% Al) and 0.64 from that at 374 cm⁻¹ (76% O and 20% Al). The polar vibrations' mean frequency, weighted by what each adds and taken over inverse squares, is 146 cm⁻¹.", "The lowest optical vibration's kinetic energy is 75% In and 14% O, and the highest one's 78% O and 22% Al.", "The structure's symmetry forbids piezoelectricity."]}, "run_times": {"this_property": ["r²SCAN DFPT Γ-point phonons, permittivity and Born charges with their ground state (20 atoms, 75 k-points, further k-points of its own for the field's response): 84 s on 16 vCPUs (AMD EPYC)."]}}